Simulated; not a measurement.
{"formula": "Ni5Pt6Al", "space_group": "C2/m", "property": "electric field gradients and quadrupole couplings", "method": {"name": "r²SCAN", "program": "our DFT code", "known_error": "These runs use our DFT code's usual PAW data, as the ground state did."}, "notes": ["The gradients are for atoms at rest. Vzz is the tensor's principal value of largest size. A coupling is the size of eQVzz/h, for the isotope's tabulated quadrupole moment Q (Stone, IAEA, INDC(NDS)-0833, 2021). A site's number counts its element's sites in the structure's order.", "Spin–orbit coupling is left out, which can move the gradients at and beside Pt. In our tests it moved some heavy elements' by next to nothing, and Bi's in Bi₂Se₃ by over half.", "The gradients are those of the magnetic state, whose order, uneven filling of the orbitals or slight distortion can give a site a gradient or an asymmetry that the structure's symmetry forbids. Where it makes a site's atoms differ, the largest is given. An NQR line leaves out the hyperfine field of that order, which would split it.", "The remaining notes are on the crystal's structure and ground state.", "r²SCAN can give a metal moments that are too large, or that the real one lacks, and can choose the wrong order."], "caution": "Some of these results are doubtful; see the notes after them.", "structure": {"cell": {"a": 13.027, "b": 5.47, "c": 4.488, "beta": 94.59}, "sites": [["Ni", "2a", 0, 0, 0], ["Ni", "4i", 0.167, 0, 0.6637], ["Ni", "4i", 0.3329, 0, 0.3385], ["Pt", "4h", 0, 0.2499, 0.5], ["Pt", "8j", 0.1661, 0.2492, 0.1626], ["Al", "2b", 0, 0.5, 0]], "relaxed_in": "r²SCAN", "starting_structure": "a calculated one from the Alexandria database"}, "values": {"sites": {"Ni1": {"Vzz_1e21_V_per_m2": 3.56, "asymmetry": 0.98, "isotope": "61Ni", "quadrupole_coupling_size_MHz": 13.9, "highest_NQR_line_MHz": 8.0}, "Ni2": {"Vzz_1e21_V_per_m2": 1.87, "asymmetry": 0.45, "isotope": "61Ni", "quadrupole_coupling_size_MHz": 7.34, "highest_NQR_line_MHz": 3.79}, "Ni3": {"Vzz_1e21_V_per_m2": 3.46, "asymmetry": 0.61, "isotope": "61Ni", "quadrupole_coupling_size_MHz": 13.6, "highest_NQR_line_MHz": 7.18}, "Pt1": {"Vzz_1e21_V_per_m2": 10.2, "asymmetry": 0.17, "Vzz_axis": "at 43° to its shortest bond (to Ni)"}, "Pt2": {"Vzz_1e21_V_per_m2": 8.69, "asymmetry": 0.45, "Vzz_axis": "at 40° to its shortest bond (to Al)"}, "Al": {"Vzz_1e21_V_per_m2": -0.84, "asymmetry": 0.02, "isotope": "27Al", "quadrupole_coupling_size_MHz": 2.99, "highest_NQR_line_MHz": 0.897}}}, "ground_state": {"method": "r²SCAN", "program": "our DFT code", "energy_above_hull_meV_per_atom": 5, "magnetic_order": "ferromagnetic"}, "notes_on_the_results": {"notes": ["By Löwdin's projections in our DFT code, Pt1's d orbitals hold 9.04 electrons, and dxy + dx²−y² − (dxz + dyz)/2 − dz² is −0.09, with z along the axis of Vzz; Pt2's d orbitals hold 9.04 electrons, and dxy + dx²−y² − (dxz + dyz)/2 − dz² is −0.08, with z along the axis of Vzz. These counts move charge from anions to cations, so they compare only between sites with like neighbours, and to about 0.03 electron. A positive imbalance makes Vzz more positive, but uneven p orbitals, which aren't counted, often outweigh it.", "The gradient at Pt1 and Pt2 is what is left of large parts that cancel.", "The gradient at Ni1, Ni2 and Ni3 is less sure than the known error says. In our repeats of gradients over 0.3 × 10²¹ V/m² that passed our other checks, our DFT code's and VASP's sizes differed by over a quarter at 17 of 48 sites of Ni, against 4% of the sites of most other elements.", "At Ni1, Ni2, Ni3 and Al, a coarser mesh of k-points may change the gradient by up to a quarter, or by 0.04 × 10²¹ V/m² where it is small.", "We haven't compared a gradient at Pt1 and Pt2 with measurement, so the known error doesn't cover it.", "Where the asymmetry is near 1, Vzz's sign and axis say little."]}, "run_times": {"this_property": ["Our DFT code, r²SCAN single point with electric field gradients (12 atoms, 1,152 k-points, spin-polarised): 2.7 min on 16 vCPUs (Intel Xeon).", "Our DFT code, r²SCAN single point with electric field gradients on a coarser k-mesh as a check (12 atoms, 540 k-points, spin-polarised): 2.6 min on 16 vCPUs (Intel Xeon).", "Our DFT code, r²SCAN single point (12 atoms, 540 k-points, spin-polarised): 1.7 min on 16 vCPUs (AMD EPYC).", "Together these used 1.9 vCPU-hours."]}}